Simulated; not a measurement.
{"formula": "AgSbO3", "space_group": "Fd-3m", "property": "point defect", "of": {"defect": "Ag vacancy"}, "method": {"name": "r²SCAN supercell at one k-point, searched from several starting structures in PBEsol, corrected for its size, and set against HSE06's band edges", "program": "VASP 6.6.1, with our DFT code for the band edges and the permittivity, and pydefect 0.10.1 for the correction", "known_error": "This sort of defect wasn't checked systematically, but donors' levels deeper than 0.1 eV were 0.4 eV from measured ones on average, and anion vacancies' 0.6 eV; formation energies were 0.5 eV off for Schottky and Frenkel pairs, nearly all in halides, and a like calculation of neutral oxygen vacancies was 0.8 eV off."}, "notes": ["Charges from +1 to −1 were calculated, in a supercell of 80 atoms whose images lie 10.3 Å apart. There, at one mean-value k-point, away from Γ, VASP relaxed six defect structures with PBEsol, and then, with r²SCAN, the best at each charge that the defect held. A relaxation stops, often at its first step in the second functional, once it is predicted to gain under 4 meV more in the first or 8 meV in the second, and that gain is counted. One that runs out of steps may have up to 50 meV left. The size correction (after Kumagai and Oba) uses a static permittivity of 11.4.", "The band edges are HSE06's, by our DFT code, 2.1 eV apart. Aligned by the mean electrostatic potential, HSE06's valence-band top lies 0.92 eV below r²SCAN's, and its conduction-band bottom 0.33 eV above r²SCAN's, whose gap is 0.85 eV with the supercell's settings. These values leave out spin–orbit coupling, which narrows the ground state's gap by 0.13 eV. Unless it is said below, a deep level stays put while those edges move, so its depth changes by that edge's shift.", "The remaining notes are on the crystal's structure and ground state.", "r²SCAN puts Cu's and Ag's filled d levels too high, so such a compound's gap is typically 0.8 to 1.5 eV too narrow, and can close.", "With spin–orbit coupling a gap in r²SCAN is usually too narrow, so it needn't be nearer the real one than the gap without."], "caution": "Some of these results are doubtful; see the notes after them.", "structure": {"origin_choice": 2, "cell": {"a": 10.285}, "sites": [["Ag", "16c", 0, 0, 0], ["Sb", "16d", 0.5, 0.5, 0.5], ["O", "48f", 0.4257, 0.125, 0.125]], "relaxed_in": "r²SCAN", "starting_structure": "a measured one from the Crystallography Open Database"}, "values": {"stable_charges": null, "transition_levels": null, "formation_energy_with_fermi_level_at_valence_band_top_eV": null, "formation_energy_with_fermi_level_in_mid_gap_eV": null}, "ground_state": {"method": "r²SCAN", "program": "our DFT code", "energy_above_hull_meV_per_atom": 0, "magnetic_order": "none"}, "notes_on_the_results": {"notes": ["The defect's levels aren't settled, since at a charge of +1 the whole cell rearranged. Started from the same rearrangement, the perfect supercell falls by 1.19 eV in PBEsol, so at the search's rough settings the crystal itself isn't stable.", "The study goes on without counting those runs of the defect, so none of the numbers below is settled. That leaves no calculated state at a charge of +1, though one there may be stable. It may lie far lower, so any formation energy below may be far too high, and any charge beyond those that were calculated is a guess. Started from the distortion around one of the defect's states, the perfect supercell falls by 1.07 eV in PBEsol, and each state's energy may hold a gain of that kind. As the Fermi level rises through the gap, the defect's charge goes from 0 to −1. (0/−1) lies 0.07 eV above the valence-band top and 2.04 eV below the conduction-band bottom. At a charge of 0 the hole has a wide orbital made of the band's own states, so that hole's energy is counted from the valence-band top, and moves with it from r²SCAN to HSE06. But one of the defect's orbitals is on the border between those that move with their band edge and those that don't, which leaves its acceptor level (between 0.07 and 0.99 eV above the valence-band top) and its deepest level (between 0.07 and 0.99 eV from the nearer band edge) unsettled.", "At a charge of −1, its 6 nearest O (at first 2.56 Å away) move about 0.05 Å outwards. At a charge of 0, with one unpaired electron and 51% of the atoms' spin on three Ag and one O, its 6 nearest O (at first 2.56 Å away) move by up to 0.3 Å outwards and 0.1 Å inwards.", "Formation energy, not settled: 1.13 eV with the Fermi level in mid-gap (2.11 eV at the valence-band top and 0.07 eV at the conduction-band bottom), under the conditions of growth that favour the defect most, with a chemical potential, counted from the element at 0 K, of −0.12 eV for Ag, in equilibrium with O₂ gas at 1000 K and 1 bar and solid AgSb₅O₁₃ (structure by analogy). Under the conditions that favour it least, it costs 0.12 eV more.", "At a charge of +1 at least one starting structure didn't settle, or rearranged the whole cell, and is left out. Not every starting structure settled in the search for a distortion that traps a hole at a charge of −1, so a lower state at a charge of 0 may have been missed.", "These further numbers aren't settled. At a charge of 0 the search for a trapped hole found one that is bound by 1.04 eV, but without the hole that structure relaxes in PBEsol to 0.23 eV below the counted one at −1. The distortion that traps the hole costs 0.93 eV, so that its light would peak at 0.15 eV."]}, "run_times": {"this_property": ["Our DFT code, r²SCAN single point (20 atoms, 5×5×5 k-mesh): 6 s on 4 vCPUs (Intel Xeon 6975P-C).", "Our DFT code, HSE06 single point with band energies (20 atoms, 4×4×4 k-mesh, bands at 1 k-point): 78 s on 16 vCPUs (Intel Xeon).", "Our DFT code, r²SCAN single point with band energies (20 atoms, 4×4×4 k-mesh, bands at 4 k-points): 10 s on 4 vCPUs (Intel Xeon 6975P-C).", "Our DFT code, r²SCAN DFPT Γ-point phonons, permittivity and Born charges with their ground state (20 atoms, 5×5×5 k-mesh, further k-points of its own for the field's response): 3.3 min on 4 vCPUs (AMD EPYC 9R45).", "pydefect, finite-size charge corrections, 12 runs: 2 to 3 s each on 4 vCPUs, summing to 29 s.", "Its runs, timed or not, include those on the perfect crystal, and any on an element, but not those behind its hull of competing phases."]}}